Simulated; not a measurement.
{"film": "amorphous In–Ga–Zn oxide (In:Ga:Zn = 5:1:6)", "defect": "one H in an oxygen vacancy", "series": "Single H atoms in oxygen vacancies in amorphous In–Ga–Zn oxide (In:Ga:Zn = 5:1:6), from site to site", "method": "Plane-wave PAW DFT in our DFT code, at the one k-point (¼, ¼, ¼) and at the film's own fixed lattice. r²SCAN found the structures, with the middle of a smooth cutoff at 330 eV in the searches and then at 540 eV. HSE06, DD-PBE0 and HISS are single points at those structures, at 510 eV. DD-PBE0 has 1/ε∞ = 0.256 of exact exchange, by the film's calculated ε∞, and HISS is a double range-separated hybrid. An even number of electrons was relaxed without spin, and then tested for a lower magnetic state in r²SCAN, but in the hybrids only at saddles with a narrow gap. \"HSE06, relaxed\" is no single point, but has each structure converged again in HSE06. At each charge DFT relaxed starting structures about the site, and for a full shell that stayed there a learned potential proposed more. The lowest form at the site was taken, which needn't be the lowest in the cell. Where hops were searched, it then settled, step by step, into any lower minimum that it reaches with its electrons kept, either over less than 0.2 eV or, if that minimum is no hop away, by a way no higher than its lowest hop. Values are for the settled form unless they say otherwise. Only forms with the H on metal were searched, and a hydroxyl beside trapped electrons may lie lower. Further electrons count as the defect's if a metal within 4.2 Å of the H has a good share of them, so their trap may be a new bond beside it. Some starts at −1 moved metals or an O by 1 to 3 Å to make room for one, and how fast such a form arises is unknown. The learned potential followed up only the first round of those starts, and only where that gave a new or lower form. A formation energy has the Fermi level at the conduction edge, counts O from ½O₂ and H from ½H₂ at rest, and has Kumagai and Oba's correction for a charge's images. A level (q/q′) is the Fermi level at which those charges tie. Levels are counted from the same method's conduction edge in the perfect cell, with its atoms at rest, so a negative one is in the gap and a positive one in the band. That edge is at Γ, from a 2×2×2 mesh. Electrons that spread over more than a quarter of the atoms are the band's, and give no value. Atoms' shares and charges, lengths and harmonic wavenumbers are r²SCAN's. A free energy adds the ideal gas and three modes for each atom that comes or goes, and no other change in the film's vibrations or edges. To see whether the glass itself had relaxed, each full shell's form was undone, with any missing O put back in the best of up to 25 holes. A form one hop away wasn't, and may include such a gain. It's the end of one of the lowest few hops, and others may end lower. In, Ga and Zn count as bonded to O within 2.65, 2.35 and 2.5 Å, and to H within 2.45, 2.2 and 2.25. A bond to O is broken or made if it passes that by 0.15 Å on both sides. Coordinates are in Å from the O, the vacant site, the H or the middle of two H.", "film's_making": "The film is modelled by 7 cubic, periodic and stoichiometric cells of 162 atoms, with no surface and no hydrogen of their own. A learned potential cooled each from a melt, at 10 K/ps from 1,900 to 700 K, at no pressure. 1 more of this film's cells was dropped for beginning to crystallise. r²SCAN relaxed the cells to zero pressure, though a cube keeps a shear stress of about 1 GPa, and aged them: it put a vacancy (neutral, and +2) or a proton at each O, or a hydride beside each metal atom, relaxed, undid that and relaxed again, and kept any form that was over 0.04 eV lower with no O–O or metal–metal bond. A wider search can still find lower ones. A sputtered or ALD film isn't made so, and its structure may differ.", "known_errors": "At 34 sites r²SCAN's search was repeated with twice the effort and another seed. Of their 60 forms, 49 kept their energy within 0.05 eV. Seven came out lower, by up to 0.4 eV (about 30% of r²SCAN's gap), and four higher, by up to 0.75. Forms in five compositions were relaxed again in cells eight times as large, in r²SCAN at the lower cutoff and with no new search. Some bare vacancies then gave their electrons to the band, and fell by 0.4 to 1.5 eV (30% of r²SCAN's gap or more), so the small cell can hold forms that a film wouldn't. They were all three neutral ones whose filled level lay within 0.3 eV of the conduction edge, three of 13 from there to 0.7, and seven of nine at +1 within 0.6, but none of 13 deeper forms. With electrons kept at the defect, 39 levels moved by 0.05 eV (root mean square; 4% of that gap), and 81 formation energies by 0.06, but 20 others, in which more than five atoms move over 0.5 Å, by 0.18 (15%). At the same structures, 16 r²SCAN levels differed in VASP by 0.04 eV, and 40 formation energies by 0.07 (root mean squares; 3 and 5% of the gap). From each method's conduction edge, 29 levels lay on average 0.57 eV higher in r²SCAN than in the RPA with G₀W₀'s edge, and 0.40 higher in HSE06 (19 and 14% of G₀W₀'s gap). DD-PBE0's and HISS's differed from the RPA's by 2 and 5% of it (root mean squares), though their gaps are 17% wider. Those tests were made before starts that rearrange the film were added at −1. With about twice the starts, that form's energy then stayed within 0.05 eV at 11 of 16 sites, fell at two, by up to 0.7 eV (about half of r²SCAN's gap), and rose at three, by up to 0.5. In cells eight times as large, 20 forms with two electrons trapped beside one H were relaxed again too. Five of the nine whose filled level lay over r²SCAN's conduction edge or within 0.3 eV of it gave them to the band, but none of 11 deeper ones. With their electrons kept, their levels moved by 0.05 eV (root mean square; 3% of r²SCAN's gap). ", "lab_check": "We found no measured thermodynamic level or formation energy of this defect in an amorphous film, so those and their trends with composition are unchecked. In crystalline ZnO, r²SCAN makes H on an O site a shallow donor, as is observed. Five of hydrogen's harmonic wavenumbers in crystalline ZnO and In₂O₃ were 5.3% from measured ones in r²SCAN (root mean square, with the stretches' anharmonicity taken out), which just misses our bar of 5%. This defect's two were 8% low and 5% high. HSE06's gap of amorphous InGaZnO₄ is 21% under measured ones, and DD-PBE0's and HISS's are 8 to 9% over.", "cell": {"atoms": "In30 Ga6 Zn36 O90", "side_Å": 12.78, "film's_density_g/cm³": 6.14}, "site": "cell 3, site 97 (In4), an O that was chosen at random, apart from its cell's others", "that_O_in_the_perfect_film": {"its_metals_(and_how_many_O_each_has)": "In at 1.99 Å (4 O), In at 2.19 Å (6 O), In at 2.20 Å (6 O), In at 2.24 Å (6 O)", "Bader_charge_e": -1.27, "electron's_potential_energy_over_the_mean_at_O_eV": -0.41, "atoms_within_3.5_Å_xyz": "O 0.00 0.00 0.00; In 1.70 0.40 0.95; In -0.37 -2.01 -0.80; In -0.75 1.07 -1.76; In -1.82 -0.22 1.29; O -2.29 -0.48 -0.84; O -1.02 -2.14 1.30; O 0.22 -0.99 -2.64; O 0.45 2.65 -1.10; O -1.92 1.82 1.70; O -0.12 0.06 3.27; O 2.25 -1.10 2.27; O 3.05 1.47 -0.17"}, "cell's_gap_eV": {"r²SCAN": 0.97, "HSE06": 2.08, "DD-PBE0": 2.82, "HISS": 2.95, "HSE06, relaxed": 2.13}, "calculated_static_permittivity_in_the_correction": 13.6, "charges": [{"charge": "+1", "starting_structures": "28", "hydrogen_is": "H on metal", "hydrogen": [{"nearest_O_Å": 2.374, "its_metals": "In at 1.71 Å (3 O), In at 2.25 Å (5 O), In at 2.45 Å (5 O)", "Bader_charge_e": -0.42}], "from_the_chosen_site_Å": 0.24, "film's_change": {"furthest_move": "O by 0.49 Å", "bonds_broken": "1 Zn–O"}, "atoms_within_3.5_Å_xyz": "H 0.00 0.00 0.00; In 1.47 0.42 0.77; In -1.90 -0.36 1.16; O -2.06 -0.57 -1.04; In -0.73 0.96 -2.13; In -0.36 -2.21 -1.01; O -0.94 -2.19 1.04; O 0.43 -0.92 -2.47; O 0.43 2.42 -1.22; O -1.94 1.70 1.45; O -0.19 -0.03 2.97; O 2.20 -1.13 1.99; O 2.98 1.29 -0.34", "H's_wavenumbers_cm⁻¹": [1825, 761, 521], "formation_energy_eV": {"r²SCAN": 2.78, "HSE06": 2.75, "DD-PBE0": 3.08, "HISS": 3.35, "HSE06, relaxed": 2.79}, "of_which_the_images'_correction_in_r²SCAN_eV": 0.1, "a_lower_form_one_hop_away": {"hop": "from H on metal to a hydroxyl", "barrier_in_r²SCAN_eV": 0.67, "formation_energy_eV": {"r²SCAN": 2.11, "HSE06": 2.01, "DD-PBE0": 2.35, "HISS": 2.8, "HSE06, relaxed": 2.04}}, "to_add_for_a_free_energy_eV": {"for its O, against 0.2 bar of O₂": {"100 °C": -0.4}, "for its H, against 0.05 bar of H₂": {"100 °C": 0.31, "250 °C": 0.42}, "note": "Those two gases can't be in equilibrium together. In H₂, water sets a far lower potential for O, which wasn't calculated."}}, {"charge": "0", "starting_structures": "6, of which 6 gave electrons to the conduction band", "no_form": "r²SCAN found none here, and the hybrids weren't tried."}, {"charge": "−1", "starting_structures": "74, of which 60 gave electrons to the conduction band, 3 trapped their charge elsewhere in the film and 2 went to another place or bonding", "hydrogen_is": "H on metal", "hydrogen": [{"nearest_O_Å": 2.252, "its_metals": "In at 1.80 Å (3 O), In at 2.05 Å (4 O)", "Bader_charge_e": -0.46}], "trapped_electrons": {"of_the_highest_filled_level": "In with 4 O has 20% (and gains 0.67 e), In with 3 O has 10% (and gains 0.45 e)", "closest_of_those_metals": "In–In at 2.99 Å, against 3.63 in the perfect film"}, "from_the_chosen_site_Å": 1.32, "film's_change": {"furthest_move": "Zn by 0.71 Å", "move_over_0.5_Å": "2 Zn and 1 O", "bonds_broken": "2 In–O and 2 Zn–O", "bonds_made": "1 In–O and 1 Zn–O"}, "atoms_within_3.5_Å_xyz": "H 0.00 0.00 0.00; In 1.66 -0.66 -0.20; In -1.79 -0.95 0.35; O -1.74 1.08 0.94; Zn -0.05 1.12 2.16; O 0.64 1.74 -2.02; O 2.24 0.74 1.44; O 0.27 -0.81 2.64; O -1.89 -1.01 -1.77; In -0.31 0.13 -2.83; O -0.79 -2.78 0.43; Zn -1.70 2.46 -0.35; In 0.27 -2.87 -1.65; O 3.16 0.44 -1.18; O 2.51 -1.99 1.23", "H's_wavenumbers_cm⁻¹": [1601, 748, 577], "trapped_electrons'_Kohn–Sham_level_eV": {"r²SCAN": 0.34, "HSE06": -0.12, "DD-PBE0": -0.79, "HISS": -0.51, "HSE06, relaxed": -0.36}, "formation_energy_eV": {"r²SCAN": 4.75, "HSE06": 4.29, "DD-PBE0": 4.0, "HISS": 4.29, "HSE06, relaxed": 4.23}, "of_which_the_images'_correction_in_r²SCAN_eV": 0.11, "to_add_for_a_free_energy_eV": {"for its O, against 0.2 bar of O₂": {"100 °C": -0.4}, "for its H, against 0.05 bar of H₂": {"100 °C": 0.29}, "note": "Those two gases can't be in equilibrium together. In H₂, water sets a far lower potential for O, which wasn't calculated."}}], "level_(+1/−1)_from_the_conduction_edge_eV": {"r²SCAN": 0.99, "HSE06": 0.77, "DD-PBE0": 0.46, "HISS": 0.47, "HSE06, relaxed": 0.72}, "that_level_with_the_lower_forms_one_hop_away_eV": {"r²SCAN": 1.32, "HSE06": 1.14, "DD-PBE0": 0.82, "HISS": 0.75, "HSE06, relaxed": 1.09}, "stable_charge_at_the_conduction_edge,_before_any_hop": {"r²SCAN": "+1", "HSE06": "+1", "DD-PBE0": "+1", "HISS": "+1", "HSE06, relaxed": "+1"}, "those_methods_agree_on_it": true, "formation_energy_of_this_site's_vacancy_with_no_H,_before_any_settling_elsewhere,_by_charge_eV": {"+2": {"r²SCAN": 2.17, "HSE06": 2.5, "DD-PBE0": 3.17, "HISS": 3.54, "HSE06, relaxed": 2.56}, "0": {"r²SCAN": 2.82, "HSE06": 2.54, "DD-PBE0": 2.56, "HISS": 2.94, "HSE06, relaxed": 2.55}}, "energy_of_filling_it_from_H₂,_for_each_H,_with_electrons_at_the_conduction_edge_eV": {"from charge 0 to +1": {"r²SCAN": -0.04, "HSE06": 0.21, "DD-PBE0": 0.52, "HISS": 0.4, "HSE06, relaxed": 0.24}, "from charge +2 to +1": {"r²SCAN": 0.6, "HSE06": 0.25, "DD-PBE0": -0.09, "HISS": -0.2, "HSE06, relaxed": 0.22}}, "notes": ["At charge −1, in r²SCAN and HSE06, the highest filled level lies over the conduction edge or within 0.3 eV of it, so in a larger cell the band may take its electrons.", "At charge −1, a start whose charge was trapped further off, and so doesn't count as this defect's, lay 0.2 eV lower in the search."], "note_on_the_runs": "A run of rough relaxations has up to four, with the time of all and the steps of the longest.", "run_times": ["rough r²SCAN relaxations of a search, in our DFT code, 14 runs (162 atoms): 49 to 475 s each on 8 vCPUs (AMD EPYC).", "relaxations with a learned potential, and not DFT, 2 runs (162 atoms): 5 to 8 s each on one shared H100.", "rough r²SCAN relaxations of a search, in our DFT code, 30 runs (162 atoms): 76 to 2,431 s each on 4 vCPUs (AMD EPYC, Intel Xeon).", "r²SCAN relaxation and single point, in our DFT code, 3 runs (162 atoms): 199 to 527 s each on 8 vCPUs (AMD EPYC, Intel Xeon).", "single points in HSE06, DD-PBE0, HISS, with the search for lower states, in our DFT code, 2 runs (162 atoms): 36 to 39 s each on one H200.", "HSE06 relaxation and single point, in our DFT code, 2 runs (162 atoms): 24 to 26 s each on one H200.", "r²SCAN force constants by finite differences, in our DFT code, 3 runs (162 atoms): 147 to 407 s each on 8 vCPUs (AMD EPYC, Intel Xeon).", "single points in HSE06, DD-PBE0, HISS, with the search for lower states, in our DFT code (162 atoms): 51 s on one H100.", "HSE06 relaxation and single point, in our DFT code (162 atoms): 23 s on one H100.", "the molecule O₂ in each method, in our DFT code (2 atoms): 66 s on one H200.", "the molecule H₂ in each method, in our DFT code (2 atoms): 73 s on one H200.", "r²SCAN relaxation and single point, in our DFT code (162 atoms): 16 s on one H200.", "single points in r²SCAN, HSE06, DD-PBE0, HISS, with the search for lower states, in our DFT code (162 atoms): 139 s on one H200.", "single points in HSE06, with the search for lower states, in our DFT code (162 atoms): 37 s on one H200."]}